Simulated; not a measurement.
{"material": "amorphous Hf₀.₆Nb₀.₄O₂.₂ on monolayer MoS₂", "family": "amorphous insulators on monolayer channels", "design": {"channel": "MoS2", "host": "Hf", "guest": "Nb", "share": 0.4, "nitrogen": 0}, "what": "one periodic stack of amorphous Hf₀.₆Nb₀.₄O₂.₂ and monolayer MoS₂, with two interfaces", "formula": "Hf21Mo12Nb14H8O81S24", "method": "A stack is periodic, with one perfect trigonal prismatic sheet of 12 formula units between the two faces of a film of the insulator. The film was melted and quenched alone by the learned potential PET-MAD, with every mass set to 25 u, and four hydrogens on each face, which extra anions balance (two H₂O in an oxide). Restraints kept it within 21 Å, the anions apart, and each hydrogen on an anion near its face. That potential, with D3's dispersion, laid the sheet on the film and set the stack's height. Then r²SCAN+rVV10 relaxed its atoms for up to about eight steps at Γ, and r²SCAN at one other k-point lined up the sheet and the film's middle by the potentials at their atoms. The insulator's edges are medians over 6 cells of the glass alone, which PET-MAD quenched and r²SCAN relaxed. They are from PBE0 with 1/ε∞ of exact exchange, in one snapshot of PET-MAD's zero-point and 300 K vibrations. The sheet is cut from the 2H crystal, as r²SCAN+rVV10 relaxes that. Its edges are the free sheet's in HSE06, each moved as spin–orbit coupling moves r²SCAN's. The code is our DFT code, but for the crystal, the spin–orbit shifts and the glass's ε∞, which are VASP's.", "check_against_measurements": {"summary": "This method failed its check, against 20 barriers for holes by photoemission on MoS₂ and WS₂ of one or more layers. A change of insulator was 1.31 eV off (root mean square), where 0.5 was allowed and predicting no change gives 1.28. The values were 1.0 eV off, and the worst, one each of TiO₂ and ZnO, 2.5 eV. Three changes of channel on silica were 0.95 eV off, against 0.57. Six conduction edges by internal photoemission were from 0.4 eV too low to 1.4 eV too high. These figures are from before hydrogen was tethered to the anions in the melt. The channel's gap, which the barrier for electrons subtracts, is unchecked, as are the density, the permittivity and the bonds.", "properties": {}}, "caveats": ["The barriers rest on the dipoles of the film's faces, which the potential and the assumed amount of hydrogen set, and the standard errors leave that out. The potential feels no long-range field, and nothing keeps a film unpolarised. So a stack's barriers are for the film's middle, between faces whose own can differ by 2 eV. An insulator that is grown on a sheet may meet it quite differently, and its screening of the sheet's gap isn't included.", "A stack has a gap if r²SCAN gives it over 0.3 eV at its one k-point. The others are averaged in, and the mean is unsound if they are the majority.", "By our own rule, a cell is partly crystallised if its cations' strongest Bragg peak is over half a perfect crystal's. Glassy ones have 0.15 to 0.4 of it, and some lie between.", "The hybrid's gaps of these glasses can miss those of real films by about 2 eV either way. Silica's is 9.9 eV against a measured 8.9 (Afanas'ev and Stesmans, 2000).", "The quick quench leaves defects in some films, such as molecules of water, or silicon with under four anions."], "against_photoemission": "This very pair wasn't compared. In the check's Hf₀.₆₄Al₀.₃₆O₁.₈₂ on multilayer MoS₂, the barrier for holes is 0.34 eV below one group's measured value. In the check's HfO₂ on multilayer MoS₂, the barrier for holes is 0.19 eV above the median of 2 series of measurements (whose values span 0.2 eV). This design may miss by another amount.", "this_stack": {"electron_barrier_ev": 1.018, "hole_barrier_ev": 2.411, "r2scan_gap_at_one_k_point_ev": 2.133}, "mean_of_all_stacks": {"electron_barrier_ev": 1.162, "hole_barrier_ev": 2.266, "percent_with_a_gap": 100.0}, "partly_crystallised": false, "strongest_bragg_peak_of_the_cations": 0.367, "closest_pair_across_without_hydrogen": {"atoms": "S–O", "angstrom": 3.22}, "hydrogens_on_no_anion": 0, "oxygens_with_two_or_more_hydrogens": 1, "quench_ps": 13.8, "structure_from_learned_potential": {"lattice_angstrom": [[11.0, 0.0, 0.0], [-5.5, 9.526, 0.0], [0.0, 0.0, 24.457]], "sites_fractional": [["Mo", 0.1802, 0.6705, 0.0678], ["S", 0.8462, 0.3361, 0.0037], ["S", 0.8466, 0.3385, 0.1307], ["Mo", 0.3461, 0.0034, 0.069], ["S", 0.0152, 0.6726, 0.0036], ["S", 0.0127, 0.6705, 0.1308], ["Mo", 0.1801, 0.1712, 0.0689], ["S", 0.8478, 0.8394, 0.0033], ["S", 0.8456, 0.8379, 0.1307], ["Mo", 0.346, 0.5043, 0.0682], ["S", 0.0142, 0.1712, 0.0044], ["S", 0.0118, 0.1713, 0.1314], ["Mo", 0.5126, 0.8375, 0.0678], ["S", 0.1802, 0.5042, 0.0042], ["S", 0.1792, 0.5038, 0.1315], ["Mo", 0.5132, 0.3371, 0.0681], ["S", 0.1815, 0.0059, 0.0055], ["S", 0.1787, 0.0037, 0.1324], ["Mo", 0.6798, 0.672, 0.0666], ["S", 0.3469, 0.3381, 0.0055], ["S", 0.3477, 0.3389, 0.1321], ["Mo", 0.846, 0.0045, 0.0674], ["S", 0.5113, 0.6709, 0.0039], ["S", 0.5138, 0.6712, 0.1311], ["Mo", 0.6794, 0.1701, 0.0679], ["S", 0.3461, 0.8379, 0.0047], ["S", 0.3462, 0.8361, 0.1319], ["Mo", 0.8475, 0.5046, 0.0665], ["S", 0.5114, 0.1684, 0.0053], ["S", 0.5142, 0.1716, 0.1319], ["Mo", 0.0135, 0.8381, 0.0677], ["S", 0.679, 0.5037, 0.0033], ["S", 0.6824, 0.5069, 0.1296], ["Mo", 0.0135, 0.3378, 0.0676], ["S", 0.6789, 0.004, 0.0041], ["S", 0.6797, 0.0042, 0.1313], ["Nb", 0.523, 0.2423, 0.5322], ["Hf", 0.9289, 0.0017, 0.681], ["O", 0.194, 0.3027, 0.7342], ["O", 0.0525, 0.9209, 0.6456], ["Hf", 0.1193, 0.1535, 0.5549], ["O", 0.0832, 0.433, 0.3084], ["Hf", 0.2656, 0.7129, 0.6636], ["Hf", 0.406, 0.3634, 0.7129], ["O", 0.4685, 0.8194, 0.4735], ["O", 0.3315, 0.1238, 0.2618], ["O", 0.7495, 0.9951, 0.4771], ["O", 0.7213, 0.7178, 0.4696], ["Nb", 0.1092, 0.8754, 0.4697], ["Hf", 0.0187, 0.8979, 0.8286], ["O", 0.3429, 0.4324, 0.6461], ["Nb", 0.6347, 0.9336, 0.4169], ["O", 0.1994, 0.7929, 0.5901], ["O", 0.455, 0.7666, 0.7049], ["O", 0.9474, 0.32, 0.4984], ["O", 0.7724, 0.9395, 0.3712], ["O", 0.4016, 0.4922, 0.4793], ["O", 0.8498, 0.7277, 0.5591], ["O", 0.8294, 0.4061, 0.7912], ["O", 0.5684, 0.0954, 0.5066], ["Hf", 0.4481, 0.3145, 0.2957], ["O", 0.9636, 0.4245, 0.7013], ["O", 0.1679, 0.971, 0.8857], ["O", 0.2687, 0.4852, 0.8328], ["O", 0.7667, 0.6182, 0.7521], ["O", 0.3105, 0.1369, 0.6851], ["O", 0.6246, 0.0886, 0.3966], ["O", 0.8139, 0.8032, 0.8385], ["Nb", 0.8501, 0.2573, 0.7614], ["Nb", 0.654, 0.6364, 0.3911], ["O", 0.3765, 0.9554, 0.7064], ["O", 0.4625, 0.0443, 0.8326], ["Nb", 0.8272, 0.388, 0.6395], ["O", 0.2138, 0.6058, 0.504], ["O", 0.1492, 0.5344, 0.6203], ["Hf", 0.5086, 0.1467, 0.66], ["Hf", 0.6844, 0.7339, 0.776], ["O", 0.0177, 0.1389, 0.3224], ["O", 0.0454, 0.9005, 0.283], ["O", 0.9126, 0.0719, 0.5485], ["O", 0.6973, 0.0888, 0.7807], ["Hf", 0.7438, 0.8406, 0.5393], ["O", 0.567, 0.6788, 0.5746], ["O", 0.0674, 0.9414, 0.4058], ["O", 0.4158, 0.7851, 0.6065], ["O", 0.2888, 0.9134, 0.4785], ["O", 0.5365, 0.2875, 0.8868], ["O", 0.5451, 0.345, 0.6689], ["O", 0.2245, 0.5467, 0.7178], ["O", 0.9279, 0.1785, 0.7057], ["O", 0.9856, 0.6851, 0.4699], ["O", 0.4661, 0.2555, 0.4539], ["O", 0.2948, 0.7548, 0.7925], ["O", 0.0006, 0.9268, 0.742], ["O", 0.0321, 0.7136, 0.8084], ["O", 0.2712, 0.2639, 0.8853], ["O", 0.7121, 0.2675, 0.6966], ["Hf", 0.9162, 0.5796, 0.7458], ["O", 0.9287, 0.5278, 0.5643], ["O", 0.0876, 0.9574, 0.5321], ["O", 0.6357, 0.951, 0.568], ["O", 0.5083, 0.486, 0.3574], ["O", 0.2836, 0.2345, 0.3632], ["O", 0.0048, 0.2987, 0.8066], ["O", 0.4201, 0.0722, 0.5857], ["O", 0.1683, 0.1944, 0.4694], ["O", 0.0502, 0.0957, 0.8271], ["Nb", 0.0713, 0.4636, 0.5436], ["O", 0.7991, 0.7265, 0.3427], ["O", 0.1862, 0.3703, 0.5569], ["Nb", 0.3259, 0.313, 0.4345], ["Hf", 0.0033, 0.7381, 0.6079], ["Nb", 0.3493, 0.62, 0.7791], ["O", 0.5338, 0.7821, 0.807], ["Hf", 0.6677, 0.2947, 0.4086], ["Hf", 0.4119, 0.901, 0.5403], ["Nb", 0.1676, 0.3191, 0.3271], ["O", 0.6165, 0.0258, 0.6653], ["O", 0.5773, 0.2837, 0.3408], ["Hf", 0.3368, 0.1194, 0.8482], ["Hf", 0.9498, 0.9381, 0.345], ["O", 0.728, 0.8742, 0.7174], ["Nb", 0.036, 0.5428, 0.3515], ["O", 0.2884, 0.3639, 0.2718], ["O", 0.718, 0.347, 0.4938], ["O", 0.3543, 0.2674, 0.7918], ["O", 0.2403, 0.4263, 0.397], ["O", 0.1951, 0.6476, 0.3936], ["Hf", 0.7781, 0.1557, 0.5382], ["Nb", 0.1731, 0.2806, 0.8132], ["O", 0.108, 0.7448, 0.6958], ["Hf", 0.7847, 0.5632, 0.5023], ["Hf", 0.1119, 0.3558, 0.6662], ["Hf", 0.4235, 0.4728, 0.5677], ["Hf", 0.3386, 0.6241, 0.4388], ["Hf", 0.4902, 0.9352, 0.7769], ["O", 0.9234, 0.2972, 0.6046], ["O", 0.5243, 0.7224, 0.3929], ["Nb", 0.1865, 0.9552, 0.7097], ["O", 0.2219, 0.9874, 0.7843], ["O", 0.4885, 0.5545, 0.7541], ["O", 0.7861, 0.8859, 0.6235], ["O", 0.6721, 0.2511, 0.5925], ["O", 0.3524, 0.2552, 0.5521], ["Nb", 0.6, 0.8608, 0.6466], ["O", 0.8641, 0.5724, 0.659], ["O", 0.5829, 0.4309, 0.2393], ["O", 0.5984, 0.4488, 0.5491], ["O", 0.8738, 0.4097, 0.386], ["O", 0.0143, 0.6619, 0.3057], ["O", 0.7053, 0.5067, 0.4235], ["O", 0.0904, 0.1703, 0.6357], ["H", 0.1396, 0.9739, 0.2717], ["H", 0.0295, 0.7582, 0.2931], ["H", 0.3709, 0.0803, 0.2395], ["H", 0.681, 0.4838, 0.2425], ["H", 0.2045, 0.2215, 0.9147], ["H", 0.1302, 0.7329, 0.8096], ["H", 0.6265, 0.3006, 0.8741], ["H", 0.5489, 0.3749, 0.8997]]}, "structure_after_r2scan": {"lattice_angstrom": [[11.0, 0.0, 0.0], [-5.5, 9.526, 0.0], [0.0, 0.0, 24.457]], "sites_fractional": [["Mo", 0.2907, 0.6862, 0.0669], ["S", 0.9576, 0.3527, 0.0034], ["S", 0.958, 0.3537, 0.1311], ["Mo", 0.4578, 0.0197, 0.0676], ["S", 0.1242, 0.6863, 0.0029], ["S", 0.1242, 0.6866, 0.1307], ["Mo", 0.2917, 0.1865, 0.0673], ["S", 0.9575, 0.8531, 0.003], ["S", 0.9579, 0.8529, 0.1307], ["Mo", 0.4577, 0.5199, 0.067], ["S", 0.1243, 0.1861, 0.0037], ["S", 0.1248, 0.1865, 0.1312], ["Mo", 0.6245, 0.853, 0.0671], ["S", 0.2907, 0.5196, 0.0031], ["S", 0.291, 0.52, 0.131], ["Mo", 0.6245, 0.3533, 0.0675], ["S", 0.2926, 0.0204, 0.0035], ["S", 0.2905, 0.0193, 0.131], ["Mo", 0.7907, 0.6863, 0.067], ["S", 0.4586, 0.3533, 0.0032], ["S", 0.4576, 0.3536, 0.1309], ["Mo", 0.9575, 0.0196, 0.0672], ["S", 0.6243, 0.6867, 0.003], ["S", 0.6241, 0.6862, 0.131], ["Mo", 0.7913, 0.1863, 0.0675], ["S", 0.4577, 0.8534, 0.0033], ["S", 0.4573, 0.8522, 0.131], ["Mo", 0.9576, 0.5198, 0.067], ["S", 0.6246, 0.1862, 0.0039], ["S", 0.6245, 0.1866, 0.1314], ["Mo", 0.1247, 0.8533, 0.0667], ["S", 0.7907, 0.5195, 0.0032], ["S", 0.7913, 0.5204, 0.1312], ["Mo", 0.1246, 0.3533, 0.0672], ["S", 0.7911, 0.0199, 0.0034], ["S", 0.791, 0.0193, 0.1313], ["Nb", 0.4808, 0.2318, 0.5348], ["Hf", 0.8973, 0.9977, 0.6829], ["O", 0.1709, 0.297, 0.7345], ["O", 0.0156, 0.9119, 0.6453], ["Hf", 0.0825, 0.1557, 0.5537], ["O", 0.0406, 0.4255, 0.31], ["Hf", 0.2315, 0.7062, 0.6661], ["Hf", 0.3833, 0.3609, 0.7098], ["O", 0.4213, 0.8175, 0.4733], ["O", 0.3564, 0.173, 0.2493], ["O", 0.7067, 0.9927, 0.479], ["O", 0.6873, 0.7201, 0.4738], ["Nb", 0.0585, 0.8775, 0.4658], ["Hf", 0.0059, 0.9016, 0.83], ["O", 0.3165, 0.4302, 0.645], ["Nb", 0.5904, 0.9316, 0.4192], ["O", 0.1575, 0.7848, 0.5908], ["O", 0.4247, 0.7455, 0.7016], ["O", 0.9167, 0.3206, 0.5008], ["O", 0.7296, 0.9454, 0.3712], ["O", 0.3696, 0.492, 0.4797], ["O", 0.8109, 0.7155, 0.5639], ["O", 0.7985, 0.3928, 0.7981], ["O", 0.5206, 0.0849, 0.5078], ["Hf", 0.4287, 0.3383, 0.2972], ["O", 0.926, 0.413, 0.7065], ["O", 0.1722, 0.9718, 0.8806], ["O", 0.2512, 0.4814, 0.8339], ["O", 0.7337, 0.598, 0.7544], ["O", 0.2806, 0.1303, 0.6856], ["O", 0.5746, 0.0821, 0.3977], ["O", 0.7988, 0.7984, 0.8385], ["Nb", 0.8312, 0.2494, 0.7693], ["Nb", 0.6128, 0.63, 0.4016], ["O", 0.3191, 0.9232, 0.6946], ["O", 0.4537, 0.0602, 0.7969], ["Nb", 0.7731, 0.3629, 0.6482], ["O", 0.181, 0.6061, 0.5065], ["O", 0.1086, 0.5255, 0.6231], ["Hf", 0.4671, 0.1265, 0.6623], ["Hf", 0.6676, 0.7284, 0.7768], ["O", 0.9852, 0.1334, 0.3161], ["O", 0.9463, 0.8612, 0.2751], ["O", 0.876, 0.0803, 0.5494], ["O", 0.6974, 0.0724, 0.7902], ["Hf", 0.7299, 0.8513, 0.5407], ["O", 0.5409, 0.6851, 0.5787], ["O", 0.0205, 0.939, 0.3994], ["O", 0.376, 0.7754, 0.6054], ["O", 0.2366, 0.9172, 0.4826], ["O", 0.5447, 0.2784, 0.8723], ["O", 0.5228, 0.3343, 0.6679], ["O", 0.1918, 0.5387, 0.7198], ["O", 0.9001, 0.1747, 0.7081], ["O", 0.9426, 0.6873, 0.4665], ["O", 0.4318, 0.2515, 0.4562], ["O", 0.2906, 0.7623, 0.7868], ["O", 0.9644, 0.919, 0.7429], ["O", 0.0121, 0.7102, 0.8089], ["O", 0.2734, 0.2597, 0.8819], ["O", 0.671, 0.2429, 0.7048], ["Hf", 0.8874, 0.5663, 0.7504], ["O", 0.8984, 0.5314, 0.5614], ["O", 0.0067, 0.9481, 0.5246], ["O", 0.6052, 0.9559, 0.5731], ["O", 0.4572, 0.4708, 0.3731], ["O", 0.2479, 0.2292, 0.3607], ["O", 0.9921, 0.2992, 0.8087], ["O", 0.3767, 0.0623, 0.5873], ["O", 0.1435, 0.1943, 0.4691], ["O", 0.0346, 0.0978, 0.8321], ["Nb", 0.0376, 0.4626, 0.5464], ["O", 0.7452, 0.717, 0.3496], ["O", 0.1563, 0.3708, 0.5567], ["Nb", 0.2979, 0.3127, 0.4308], ["Hf", 0.9611, 0.7176, 0.6125], ["Nb", 0.3289, 0.6156, 0.7788], ["O", 0.5168, 0.7724, 0.8057], ["Hf", 0.6289, 0.2899, 0.4109], ["Hf", 0.3574, 0.8886, 0.5408], ["Nb", 0.1307, 0.3157, 0.3262], ["O", 0.5693, 0.0016, 0.6764], ["O", 0.5472, 0.2927, 0.343], ["Hf", 0.3354, 0.1168, 0.8382], ["Hf", 0.8941, 0.9323, 0.3419], ["O", 0.6933, 0.8641, 0.7172], ["Nb", 0.9939, 0.5356, 0.3535], ["O", 0.26, 0.375, 0.2735], ["O", 0.6842, 0.3317, 0.4987], ["O", 0.3379, 0.2659, 0.7875], ["O", 0.1963, 0.4174, 0.3974], ["O", 0.1553, 0.6416, 0.3944], ["Hf", 0.7371, 0.1584, 0.5385], ["Nb", 0.1642, 0.2795, 0.8144], ["O", 0.0611, 0.7262, 0.6959], ["Hf", 0.7553, 0.553, 0.5076], ["Hf", 0.0782, 0.3496, 0.6698], ["Hf", 0.3927, 0.4726, 0.5668], ["Hf", 0.2978, 0.6174, 0.4395], ["Hf", 0.5005, 0.9294, 0.762], ["O", 0.8811, 0.2942, 0.6074], ["O", 0.4867, 0.7201, 0.3961], ["Nb", 0.1507, 0.9442, 0.7063], ["O", 0.1906, 0.9856, 0.7799], ["O", 0.4646, 0.5488, 0.752], ["O", 0.7586, 0.8867, 0.6238], ["O", 0.628, 0.2337, 0.5961], ["O", 0.3151, 0.2495, 0.5548], ["Nb", 0.5642, 0.8421, 0.6424], ["O", 0.8201, 0.5501, 0.6618], ["O", 0.5696, 0.4929, 0.2545], ["O", 0.5621, 0.4421, 0.5499], ["O", 0.8371, 0.4027, 0.3909], ["O", 0.963, 0.6501, 0.3088], ["O", 0.6688, 0.4993, 0.4304], ["O", 0.0569, 0.1662, 0.6355], ["H", 0.0022, 0.9202, 0.2458], ["H", 0.9621, 0.7347, 0.2926], ["H", 0.3801, 0.1004, 0.2517], ["H", 0.6636, 0.5687, 0.2587], ["H", 0.2084, 0.2065, 0.911], ["H", 0.1105, 0.7318, 0.8091], ["H", 0.6295, 0.3145, 0.8498], ["H", 0.5487, 0.3545, 0.8934]]}, "definitions": "The barrier for holes is the channel's valence edge less the insulator's, and that for electrons is the insulator's conduction edge less the channel's. By our own rule, the glass's valence edge passes over one filled level for every 20 anions, which in oxides usually puts it 0.2 to 0.7 eV under the highest, and with nitrogen can put it further. Its conduction edge passes over up to as many empty levels that are spread over fewer than ten atoms.", "run_times": ["r²SCAN and HSE06 on the channel in our DFT code, 2 runs (3 to 12 atoms): 8 to 30 s each on 16 vCPUs (AMD EPYC, Intel Xeon).", "melt, quench and vibrations of the glass with PET-MAD, 6 runs (96 atoms): 1,964 to 2,461 s each on 4 vCPUs (AMD EPYC).", "r²SCAN relaxation of the glass in our DFT code, 6 runs (96 atoms): 124 to 821 s each on 16 vCPUs (AMD EPYC).", "levels of the glass in our DFT code, once with HSE06 and twice with dielectric-dependent PBE0, 6 runs (96 atoms): 454 to 756 s each on 16 vCPUs (AMD EPYC, Intel Xeon).", "melt and quench of the film with PET-MAD, 16 runs (124 atoms): 992 to 2,353 s each on 4 vCPUs (AMD EPYC, Intel Xeon).", "relaxation of the sheet on the film with PET-MAD and D3, 16 runs (160 atoms): 532 to 794 s each on 4 vCPUs (AMD EPYC).", "r²SCAN+rVV10 relaxation of the stack in our DFT code, 16 runs (160 atoms): 77 to 261 s each on 16 vCPUs (AMD EPYC, Intel Xeon)."]}